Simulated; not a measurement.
{"formula": "FeSi", "space_group": "C2/m", "property": "electric field gradients and quadrupole couplings", "method": {"name": "r²SCAN", "program": "dft", "known_error": "In our tests on 74 crystals, none a known magnet or with a U, 83 quadrupole couplings lay typically 10% from the measured ones, but small ones can be far off, and in four salts with nearly degenerate d orbitals Fe's Mössbauer splittings were mostly 1.6 to 3 times too large."}, "notes": ["The gradients are for atoms at rest. Vzz is the tensor's principal value of largest size.", "The gradients are those of the magnetic state, whose order, uneven filling of the orbitals or slight distortion can give a site a gradient or an asymmetry that the structure's symmetry forbids. Where it makes a site's atoms differ, the largest is given.", "The remaining notes are on the crystal's structure and ground state.", "r²SCAN puts the magnetic metals Cr, Fe and Co too low in energy beside many of their compounds, so one that has been made can seem unstable, most of all where that element is among its competing phases.", "r²SCAN can give a metal moments that are too large, or that the real one lacks, and can choose the wrong order."], "caution": "Some of these results are doubtful; see the notes after them.", "values": {"sites": {"Fe": {"Vzz_1e21_V_per_m2": 2.5, "asymmetry": 0.95, "Vzz_axis": "at 80° to its shortest bond (to Si)"}, "Si": {"Vzz_1e21_V_per_m2": -2.45, "asymmetry": 0.04}}}, "structure": {"cell": {"a": 8.219, "b": 2.847, "c": 3.935, "beta": 106.38}, "sites": [["Fe", "4i", 0.1205, 0, 0.3192], ["Si", "4i", 0.38, 0, 0.1722]], "relaxed_in": "r²SCAN", "starting_structure": "a calculated one from the Alexandria database"}, "ground_state": {"method": "r²SCAN", "program": "dft", "energy_above_hull_meV_per_atom": 89, "magnetic_order": "antiferromagnetic"}, "notes_on_the_results": {"notes": ["By Löwdin's projections, Fe's d orbitals hold 7.04 electrons, and dxy + dx²−y² − (dxz + dyz)/2 − dz² is +0.10, with z along the axis of Vzz. These counts move charge from anions to cations, so they compare only between sites with like neighbours, and to about 0.03 electron. A positive imbalance makes Vzz more positive, but uneven p orbitals, which aren't counted, often outweigh it.", "At Si, a coarser mesh of k-points may change the gradient by up to a quarter, or by 0.04 × 10²¹ V/m² where it is small.", "Where the asymmetry is near 1, Vzz's sign and axis say little.", "The remaining notes are on the crystal's structure and ground state.", "The crystal lies 89 meV per atom above another structure of this formula, one from the Materials Project in space group P2_13."]}, "run_times": {"this_property": ["r²SCAN single point with electric field gradients, 2 runs (8 atoms, spin-polarised): 32 s (2,304 k-points) and 66 s (4,860 k-points) on 16 vCPUs (AMD EPYC).", "r²SCAN single point (8 atoms, 1,200 k-points, spin-polarised): 25 s on 16 vCPUs (AMD EPYC).", "Together these used 33 vCPU-minutes."]}}